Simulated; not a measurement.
{"formula": "Ca2Mo3O8", "space_group": "P-1", "property": "band gap and magnetic moments under pressure", "method": {"name": "r²SCAN+U (U = 2.7 eV on Mo), from cells of slightly less and more volume with the shape and atoms relaxed, at 0 K", "program": "dft", "known_error": "In our tests of r²SCAN on nine mostly stiff crystals without moments, the gap's dE/d ln V was on average 1.0 eV from the measured one and its dE/dP 7 meV per GPa, though a soft crystal's error per GPa can be many times that, and those tests say nothing of a magnet's slopes."}, "notes": ["The remaining notes are on the crystal's structure and ground state.", "The gap in r²SCAN+U may be too narrow, but a U on Mo or W can also open a gap in a crystal that is really a metal.", "r²SCAN+U can choose the wrong magnetic order, or give one to a crystal that really has none.", "With a U, an order of the d orbitals can distort a crystal far more than it really does."], "caution": "Some of these results are doubtful; see the notes after them.", "structure": {"cell": {"a": 5.213, "b": 6.393, "c": 6.441, "alpha": 119.61, "beta": 107.75, "gamma": 90.31}, "sites": [["Ca", "2i", 0.1584, 0.7231, 0.4442], ["Mo", "1a", 0, 0, 0], ["Mo", "2i", 0.4926, 0.2627, 0.0075], ["O", "2i", 0.0988, 0.1048, 0.7779], ["O", "2i", 0.0991, 0.6765, 0.7897], ["O", "2i", 0.424, 0.0933, 0.2051], ["O", "2i", 0.438, 0.5913, 0.202]], "relaxed_in": "r²SCAN+U (U = 2.7 eV on Mo)", "starting_structure": "a calculated one from the Open Quantum Materials Database"}, "values": {"gap_slope_with_pressure_meV_per_GPa": 1.5, "gap_slope_with_log_volume_eV": -0.18, "least_direct_gap_slope_with_log_volume_eV": 0.8, "log_moment_slope_with_log_volume": 0.29, "hydrostatic_bulk_modulus_GPa": 123}, "ground_state": {"method": "r²SCAN+U", "program": "dft", "energy_above_hull_meV_per_atom": 46, "band_gap_eV": 1.54, "magnetic_order": "ferrimagnetic", "kind_of_order_is_decided_in_this_method": false}, "notes_on_the_results": {"notes": ["With 2% less and more volume (steps of 0.02 in ln V), and the shape and atoms relaxed, in the same magnetic order, the pressure changes by +2.56 and −2.35 GPa, which is a bulk modulus of 123 GPa. Each 1% of volume changes a by 0.34%, b by 0.24% and c by 0.43%, and the angles too.", "The r²SCAN+U gap changes by +3 meV when squeezed and by −4 meV when stretched, so dE/d ln V is −0.18 eV and dE/dP is 1.5 meV per GPa.", "The least direct gap changes by −16 meV when squeezed and by +16 meV when stretched, so its dE/d ln V is 0.80 eV and its dE/dP is −6.6 meV per GPa.", "The integral of the spin density's size, which is 0.46 μB per atom, changes by −0.60% when squeezed and by +0.56% when stretched, so d ln m/d ln V is 0.29. The net moment doesn't change.", "A slope of under 1 eV in the volume is within the method's error, so even its sign is unsure.", "The remaining notes are on the crystal's structure and ground state.", "The crystal's relaxation began in space group Cm with 13 atoms in the primitive cell, and didn't keep that symmetry.", "Learned potentials relaxed some other structures of this formula and put them higher, and DFT didn't calculate them, so one may still be lower.", "The magnetic order is undecided, since the lowest states are too close to rank with confidence.", "A U works against bonds between atoms of Mo or W, and favours moments in their place: in our tests with r²SCAN, it removed the pairs of MoO₂'s measured structure, and took the real La₂Mo₂O₇ from 9 to 67 meV per atom above the hull. Here such atoms have moments and lie near enough to bond, so those moments, the structure and any gap may be false, and the crystal may seem more stable than it is."]}, "run_times": {"this_property": ["r²SCAN+U relaxation in a fixed cell, 9 runs (13 atoms, 216 k-points, spin-polarised): from 22 s (1 step) to 78 s (7 steps) on 16 vCPUs (AMD EPYC), summing to 9.1 min.", "r²SCAN+U single point with band energies, 3 runs (13 atoms, 216 k-points, spin-polarised): from 16 s (bands at 107 k-points) to 26 s (bands at 108 k-points) on 16 vCPUs (AMD EPYC), summing to 67 s.", "Together these used 2.7 vCPU-hours."]}}